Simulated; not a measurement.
{"formula": "CaLa2Se4", "space_group": "I-42d", "property": "spin–orbit splittings at the band edges", "method": {"name": "r²SCAN with spin–orbit coupling", "program": "dft", "known_error": "In our tests on 11 semiconductors with no atom heavier than tellurium, r²SCAN's split-off energies were typically 5% under the measured ones (in Carrier and Wei, arXiv:cond-mat/0403409), while its gaps are usually too narrow, and its spin splittings have had only one test against measurement (Sakano et al., arXiv:1205.3005)."}, "notes": ["The bands, and so the gap, were made self-consistent with spin–orbit coupling, with no atom moved.", "The remaining notes are on the crystal's structure and ground state.", "The gap in r²SCAN+rVV10 is typically 20 to 30% too narrow, by our tests."], "structure": {"cell": {"a": 8.986, "c": 9.066}, "sites": [["Ca", "4a", 0, 0, 0], ["La", "8d", 0.3713, 0.25, 0.125], ["Se", "16e", 0.073, 0.18, 0.3025]], "relaxed_in": "r²SCAN+rVV10", "starting_structure": "a calculated one, made by putting other elements into a structure from the Materials Project or the Crystallography Open Database and relaxing it with the learned potential PET-OMat"}, "values": {"r²SCAN_gap_without_the_coupling_eV": 2.18, "r²SCAN_gap_with_the_coupling_eV": 2.08, "valence_top_at": "Γ", "conduction_bottom_at": "Γ", "valence_spin_splitting_meV": 0, "valence_spin_splitting_coefficient_α_eV_Å": "under 0.05", "conduction_spin_splitting_meV": 0, "conduction_spin_splitting_coefficient_α_eV_Å": 0.06}, "ground_state": {"method": "r²SCAN+rVV10", "program": "dft", "energy_above_hull_meV_per_atom": 6, "magnetic_order": "none"}, "notes_on_the_results": {"notes": ["Without the coupling, neither edge is a threefold level that lies clear of the other bands, so no split-off energy is given.", "Spins at the valence edge: the band's two branches lie within 1 meV of each other. Near Γ they have no splitting that is linear in k, or one with a coefficient under 0.05 eV Å.", "Spins at the conduction edge: the band's two branches lie within 1 meV of each other. Near Γ they part by 2αk, with a linear coefficient α of 0.06 eV Å across [0 0 1] and next to nothing along it. The spins turn the opposite way to k as k goes round the point, in Dresselhaus's pattern. Their component along any one axis makes up at most 50% of their squared length, with each direction of k weighted by its splitting squared. Rashba's pattern makes up 0% of the spins' squared length, with the same weights."]}, "run_times": {"this_property": ["r²SCAN single point, 2 runs (14 atoms): 13 s (3×3×3 k-mesh) and 46 s (5×5×5 k-mesh) on 4 vCPUs (AMD EPYC).", "r²SCAN single point with band energies, 2 runs (14 atoms, 3×3×3 k-mesh): 19 s (bands at 6 k-points) and 73 s (bands at 38 k-points) on 4 vCPUs (AMD EPYC).", "r²SCAN+SOC single point with band energies (14 atoms, 3×3×3 k-mesh, with a search for the band edges over many further k-points): 96 s on 16 vCPUs (AMD EPYC).", "Together these used 36 vCPU-minutes."]}}